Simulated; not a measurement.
{"formula": "Cu2ZnGeSe4", "space_group": "I-42m", "property": "surface energy and work function", "of": {"face": "(0 0 1)", "termination": "half a plane of Cu, with 2 Se at 1.35 Å beneath it as cut"}, "method": {"name": "r²SCAN on a slab", "program": "dft", "known_error": "In our r²SCAN tests, work functions were 0.2 eV too low on average and up to 0.7 (37 faces of 16 crystals), and five elements' mean surface energies within 21% of measurement; compounds' are untested."}, "notes": ["The surface stress is rough: in our test on one face of a metal, it went from 0.8 to 1.9 N/m with the mesh and the thickness.", "The cut leaves half of one plane on each side, and a face that ends in a whole plane can have very different values.", "The cut breaks 12.9 Cu–Se (2.39 Å) bonds per nm², for the two new faces together.", "The slab is bare and stoichiometric. A learned potential (PET-OMat) chose its cut and starting positions, from which r²SCAN relaxed it. A reconstruction may have been missed, and no other thickness was tried.", "The remaining notes are on the crystal's structure and ground state.", "r²SCAN puts Cu's and Ag's filled d levels too high, so such a compound's gap is typically 0.6 to 1.1 eV too narrow, and can close."], "caution": "Some of these results are doubtful; see the notes after them.", "structure": {"cell": {"a": 5.578, "c": 11.192}, "sites": [["Cu", "4d", 0, 0.5, 0.25], ["Zn", "2a", 0, 0, 0], ["Ge", "2b", 0, 0, 0.5], ["Se", "8i", 0.245, 0.245, 0.3709]], "relaxed_in": "r²SCAN", "starting_structure": "a calculated one from the Materials Project", "slab": {"atoms": 24, "thickness_A": 16.8, "surface_cell": {"a": 5.58, "b": 5.58, "gamma": 90.0}}}, "values": {"surface_energy_J_per_m2": 0.38, "work_function_eV": null, "tensile_surface_stress_averaged_over_directions_N_per_m": 0.1, "outer_atoms_move_out_from_slab_middle_A": {"Cu": -1.11}}, "ground_state": {"method": "r²SCAN", "program": "dft", "energy_above_hull_meV_per_atom": 8, "magnetic_order": "none"}, "notes_on_the_results": {"notes": ["The crystal has next to no gap, but the slab has one of 0.53 eV, and its Fermi level is taken at the middle of that. So its levels are unreliable, and aren't given as values.", "Relaxing moves Cu atoms by up to 1.1 Å, so the values are of a face that has rearranged, and may no longer end as it was cut.", "The atoms of so soft a crystal can stay where the learned potential left them, with forces under the limit, so the outer atoms' moves are unsure."]}, "run_times": {"this_property": ["The learned potential PET-OMat, first guess at the structure, which DFT may not use (8 atoms): 11 s on 4 vCPUs (Intel Xeon).", "The learned potential PET-OMat, screening and relaxations of candidate slabs, 3 runs (at most 112 atoms): from 23 s (1 face) to 2.8 min (13 faces) on 16 vCPUs, summing to 4.1 min.", "r²SCAN relaxation in a fixed cell, 4 runs (cell with vacuum): from 1.9 min (24 atoms, 36 k-points, 4 steps) to 28 min (48 atoms, 24 k-points, 7 steps) on 16 vCPUs (AMD EPYC), summing to 43 min.", "r²SCAN single point, 6 runs: from 44 s (24 atoms, 64 k-points, cell with vacuum) to 32 min (48 atoms, 48 k-points, cell with vacuum) on 16 vCPUs, summing to 44 min.", "r²SCAN single point, 2 runs (8 atoms): 3.2 min (1,200 k-points) and 3.3 min (1,088 k-points) on 4 vCPUs (Intel Xeon).", "r²SCAN single point with band energies, 3 runs (cell with vacuum): from 4.8 min (24 atoms, 100 k-points, bands at 28 k-points) to 24 min (48 atoms, 48 k-points, bands at 17 k-points) on 16 vCPUs, summing to 44 min.", "Together these used 37 vCPU-hours.", "These runs were for 4 cuts of its faces together."]}}